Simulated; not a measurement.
{"formula": "CaGeSiO5", "space_group": "C2/c", "property": "large polarons", "method": {"name": "r²SCAN, by Fröhlich's model and Feynman's solution of it, from the band masses, the Born charges and the vibrations at Γ", "program": "dft", "known_error": "In our tests on six simple semiconductors and halides, the electrons' coupling lay within 20% of the value that follows from measurements in five (listed by Devreese, arXiv:cond-mat/0004497) and was half of it in CuCl (whose measured phonon we took from memory), and holes, edges of d or f bands and compounds of Pb, Bi or Po weren't tested."}, "notes": ["Masses are in electron masses, at the polar phonons' energy from each band edge, and α is the Fröhlich coupling. The model leaves out short-range forces, which can trap a carrier whatever its α.", "Here k is in the reciprocal vectors of the cell that is given.", "The remaining notes are on the crystal's structure and ground state.", "The gap in r²SCAN is typically 20 to 30% too narrow, by our tests."], "caution": "Some of these results are doubtful; see the notes after them.", "values": {"electron_frohlich_coupling": 2.06, "electron_polaron_binding_meV": 156, "electron_polaron_mass_m_e": 0.71, "hole_frohlich_coupling": 5.58, "hole_polaron_binding_meV": null, "hole_polaron_mass_m_e": null, "mean_longitudinal_polar_phonon_meV": 74}, "structure": {"cell": {"a": 6.483, "b": 8.606, "c": 6.767, "beta": 113.52}, "sites": [["Ca", "4e", 0, 0.3326, 0.25], ["Ge", "4a", 0, 0, 0], ["Si", "4e", 0, 0.6843, 0.25], ["O", "4e", 0, 0.0714, 0.25], ["O", "8f", 0.1014, 0.2063, 0.6121], ["O", "8f", 0.1887, 0.433, 0.9148]], "relaxed_in": "r²SCAN", "starting_structure": "a calculated one from the Open Quantum Materials Database"}, "ground_state": {"method": "r²SCAN", "program": "dft", "energy_above_hull_meV_per_atom": 0, "magnetic_order": "none"}, "notes_on_the_results": {"notes": ["ε∞ is 3.27 and ε₀ is 10.6, and 1/ε∞ − 1/ε₀, as a mean over directions, is 0.212. The longitudinal polar modes that screen most lie between 47 and 126 meV.", "Electrons, at Γ: the conductivity mass is 0.48, and α uses ⟨√m⟩² = 0.48. Summed over the polar modes, α is 2.06, and with a mean phonon of 74 meV the length √(ħ/2mω) is 10.4 Å. The polaron is bound by 156 meV, and its mass is 0.71.", "Holes, at a point near k = (0.41, 0.04, −0.18): the conductivity mass is 3.0, and α uses ⟨√m⟩² = 3.7. Summed over the polar modes, α is 5.58, and with a mean phonon of 75 meV the length √(ħ/2mω) is 3.7 Å. The polaron is bound by 463 meV, and its mass is 50. With the band's anisotropy, the coupling is taken to add to the polaron's mass as α = 7.20 would in a round band. By direction and band, the masses run from about 1.5 to 11 or more, so one mass stands for them only roughly. The polaron's binding and mass count as no value, since so strongly coupled a carrier may well trap itself and hop, which a large polaron's model doesn't describe."]}, "run_times": {"this_property": ["r²SCAN DFPT Γ-point phonons, permittivity and Born charges with their ground state (16 atoms, 63 k-points, further k-points of its own for the field's response): 18 s on 16 vCPUs (AMD EPYC).", "r²SCAN single point with band energies, 2 runs (16 atoms, 63 k-points): 10 s (bands at 105 k-points) and 32 s (bands at 393 k-points) on 16 vCPUs (AMD EPYC).", "r²SCAN single point with band energies (16 atoms, 63 k-points, bands at 1 k-point): 8 s on 4 vCPUs (AMD EPYC).", "Together these used 17 vCPU-minutes."]}}